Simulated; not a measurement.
{"formula": "BaBi2B4O10", "space_group": "P2_1/c", "property": "band gap", "method": {"name": "HSE06, without phonons or spin–orbit coupling, but for the values that name the coupling", "program": "dft", "known_error": "In our tests on 56 compounds of Tl, Pb or Bi, HSE06 without spin–orbit coupling missed the measured gap by 0.5 eV on average, and was usually too wide."}, "notes": ["HSE06's band edges were sought on its k-mesh, at points where the ground state's bands lie at or near their edges, and where its own levels pointed to a narrower gap. So a place that symmetry doesn't fix is usually taken from those bands, and is only rough.", "The change that spin–orbit coupling makes to the gap is from HSE06 made self-consistent with it.", "HSE06's band edges weren't searched for again with the coupling, so its gap with that may really be narrower.", "In our tests on 16 gaps under 4 eV, HSE06 with the coupling was 0.2 eV narrower than measured on average, and it can be 1 eV narrower in an ionic crystal.", "Coordinates of k are in the reciprocal axes of the conventional cell."], "caution": "The crystal's structure or ground state is in some doubt; see the notes after the results.", "values": {"band_gap_eV": 4.7, "gap_type": "indirect", "valence_top_at": "near k = (0.25, 0.13, 0)", "conduction_bottom_at": "near k = (0.5, 0.33, 0)", "least_direct_gap_eV": 4.74, "least_direct_gap_at": "near k = (0.5, 0.27, 0)", "band_gap_with_spin_orbit_eV": 4.29, "least_direct_gap_with_spin_orbit_eV": 4.33}, "structure": {"cell": {"a": 10.173, "b": 6.392, "c": 12.491, "beta": 102.99}, "sites": [["Ba", "4e", 0.1276, 0.0936, 0.3765], ["Bi", "4e", 0.273, 0.6493, 0.6283], ["Bi", "4e", 0.4834, 0.178, 0.6169], ["B", "4e", 0.0063, 0.1094, 0.1048], ["B", "4e", 0.1971, 0.1292, 0.659], ["B", "4e", 0.2166, 0.5842, 0.3276], ["B", "4e", 0.3879, 0.2049, 0.8297], ["O", "4e", 0.0556, 0.5818, 0.6374], ["O", "4e", 0.0889, 0.2353, 0.5766], ["O", "4e", 0.1264, 0.6641, 0.3996], ["O", "4e", 0.1323, 0.0083, 0.73], ["O", "4e", 0.2733, 0.5024, 0.0966], ["O", "4e", 0.2874, 0.7272, 0.7982], ["O", "4e", 0.2889, 0.2124, 0.2257], ["O", "4e", 0.313, 0.0653, 0.8885], ["O", "4e", 0.4385, 0.124, 0.4054], ["O", "4e", 0.4959, 0.0965, 0.7901]], "relaxed_in": "r²SCAN", "starting_structure": "a calculated one from the Materials Project"}, "ground_state": {"method": "r²SCAN", "program": "dft", "energy_above_hull_meV_per_atom": 0, "band_gap_eV": 3.92, "band_gap_with_spin_orbit_eV": 3.51, "magnetic_order": "none"}, "notes_on_the_results": {"notes": ["At their nearest, the two edges' k-points lie 0.26 Å⁻¹ apart.", "The remaining notes are on the crystal's structure and ground state.", "The ground state's band edges weren't searched for again with spin–orbit coupling, so its gap with that may be too wide."]}, "run_times": {"this_property": ["HSE06 single point with band energies, 2 runs (68 atoms): 52 s (9 k-points, bands at 3 k-points) and 1.7 min (12 k-points, bands at 8 k-points) on 32 vCPUs (AMD EPYC).", "HSE06+SOC single point with band energies (68 atoms, 9 k-points, bands at 3 k-points): 28 min on 8 vCPUs (AMD EPYC).", "Together these used 5.0 vCPU-hours."]}}